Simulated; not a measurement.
{"formula": "TbIr2Ge2", "space_group": "P4/nmm", "property": "Bader charges", "method": {"name": "r²SCAN, with Bader's analysis of the density", "program": "our DFT code", "known_error": "In our tests on ten compounds of lanthanides with 4f in the core, our DFT code's charge on the lanthanide was 0.03 to 0.08 e higher than VASP's, and no other element's differed by more."}, "notes": ["Sites are numbered by element in the order of the structure's list, and are given only where an element's atoms differ by 0.05 e or more.", "A Bader charge is not an oxidation state: in a salt it's usually smaller, and in an alloy it also counts how the atoms share the space.", "Our own script averages the atoms' charges, and gives any maximum of the density on a bond between two like atoms of a non-metal or metalloid to those atoms.", "Electrons between the atoms, as in an electride, count as an atom's unless the density has a maximum there.", "The values leave out spin–orbit coupling.", "The remaining notes are on the crystal's structure and ground state.", "Tb is calculated as trivalent, with its 4f electrons held in the core, so their moment and levels are left out. Its PAW file is pslibrary's, regenerated with an added f projector that was set by agreement with VASP.", "The ground state's values with spin–orbit coupling are our DFT code's without it, plus the changes that VASP finds in r²SCAN, since our DFT code can't add it with our PAW files that hold 4f electrons in the core."], "values": {"mean_charges_e": {"Tb": 1.74, "Ir": -1.19, "Ge": 0.32}, "charges_of_unlike_sites_e": {"Ir1": -0.91, "Ir2": -1.46}, "mean_basin_volumes_Å3": {"Tb": 16.4, "Ir": 21.9, "Ge": 14.2}}, "structure": {"origin_choice": 2, "cell": {"a": 4.199, "c": 10.056}, "sites": [["Tb", "2c", 0.25, 0.25, 0.2531], ["Ir", "2a", 0.75, 0.25, 0], ["Ir", "2c", 0.25, 0.25, 0.6292], ["Ge", "2b", 0.75, 0.25, 0.5], ["Ge", "2c", 0.25, 0.25, 0.8679]], "relaxed_in": "r²SCAN", "starting_structure": "a calculated one from the Materials Project"}, "ground_state": {"method": "r²SCAN", "program": "our DFT code", "energy_above_hull_meV_per_atom": 3, "magnetic_order_without_4f_moments": "none"}, "run_times": {"this_property": ["Our DFT code, r²SCAN single point with Bader charges (10 atoms, 486 k-points): 38 s on 4 vCPUs (AMD EPYC)."]}}